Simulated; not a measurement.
{"formula": "C14H28Al4B2Br14N4", "space_group": "P-1", "property": "spin–orbit splittings at the band edges", "method": {"name": "r²SCAN with spin–orbit coupling", "program": "dft", "known_error": "In our tests on 11 semiconductors with no atom heavier than tellurium, r²SCAN's split-off energies were typically 5% under the measured ones (in Carrier and Wei, arXiv:cond-mat/0403409), while its gaps are usually too narrow, and its spin splittings have had only one test against measurement (Sakano et al., arXiv:1205.3005)."}, "notes": ["The bands, and so the gap, were made self-consistent with spin–orbit coupling, with no atom moved.", "The crystal has an inversion, which with time reversal keeps every level twofold, so no band's spins are split.", "Coordinates of k are in the reciprocal axes of the conventional cell.", "The remaining notes are on the crystal's structure and ground state.", "In a crystal of molecules, the gap in r²SCAN+rVV10 was typically 35 to 45% narrower than by G₀W₀ in our tests."], "structure": {"cell": {"a": 9.431, "b": 9.327, "c": 11.432, "alpha": 97.22, "beta": 92.41, "gamma": 93.23}, "sites": [["N", "2i", 0.0004, 0.3667, 0.2156], ["N", "2i", 0.152, 0.2916, 0.3373], ["H", "2i", 0.06, 0.2977, 0.9719], ["H", "2i", 0.0663, 0.4032, 0.6127], ["H", "2i", 0.0721, 0.8294, 0.9928], ["H", "2i", 0.0816, 0.4361, 0.8131], ["H", "2i", 0.0919, 0.5583, 0.5034], ["H", "2i", 0.1066, 0.1239, 0.9955], ["H", "2i", 0.1208, 0.5822, 0.9279], ["H", "2i", 0.1734, 0.2029, 0.4962], ["H", "2i", 0.2117, 0.5766, 0.7956], ["H", "2i", 0.2549, 0.0166, 0.2682], ["H", "2i", 0.2591, 0.0471, 0.1191], ["H", "2i", 0.2648, 0.3756, 0.4952], ["H", "2i", 0.3313, 0.2204, 0.4178], ["H", "2i", 0.3795, 0.1469, 0.2244], ["Al", "2i", 0.2626, 0.9811, 0.7092], ["Al", "2i", 0.4777, 0.6506, 0.2055], ["B", "2i", 0.0058, 0.4976, 0.5765], ["C", "2i", 0.0387, 0.2104, 0.0253], ["C", "2i", 0.0502, 0.3869, 0.3297], ["C", "2i", 0.0694, 0.2593, 0.1522], ["C", "2i", 0.1103, 0.5516, 0.833], ["C", "2i", 0.1664, 0.212, 0.2296], ["C", "2i", 0.2348, 0.2715, 0.4436], ["C", "2i", 0.2704, 0.0997, 0.2099], ["Br", "2i", 0.0635, 0.1089, 0.7148], ["Br", "2i", 0.2388, 0.6647, 0.1716], ["Br", "2i", 0.2487, 0.8093, 0.5464], ["Br", "2i", 0.3304, 0.8966, 0.8796], ["Br", "2i", 0.3833, 0.3261, 0.9492], ["Br", "2i", 0.4619, 0.1305, 0.6531], ["Br", "2i", 0.4744, 0.532, 0.6862]], "relaxed_in": "r²SCAN+rVV10", "starting_structure": "a measured one from the Crystallography Open Database"}, "values": {"r²SCAN_gap_without_the_coupling_eV": 2.92, "r²SCAN_gap_with_the_coupling_eV": 2.92, "valence_top_at": "zone-boundary point k = (0, 0, 0.5)", "conduction_bottom_at": "zone-boundary point k = (0.5, 0, −0.5)", "valence_spin_splitting_meV": 0, "valence_spin_splitting_coefficient_α_eV_Å": 0, "conduction_spin_splitting_meV": 0, "conduction_spin_splitting_coefficient_α_eV_Å": 0}, "ground_state": {"method": "r²SCAN+rVV10", "program": "dft", "energy_above_hull_meV_per_atom": 139, "magnetic_order": "none"}, "notes_on_the_results": {"notes": ["Without the coupling, neither edge is a threefold level that lies clear of the other bands, so no split-off energy is given."]}, "run_times": {"this_property": ["r²SCAN single point, 2 runs (66 atoms): 13 s (12 k-points) and 31 s (40 k-points) on 16 vCPUs (Intel Xeon).", "r²SCAN single point with band energies, 2 runs (66 atoms, 12 k-points): 25 s (bands at 29 k-points) and 48 s (bands at 67 k-points) on 16 vCPUs (Intel Xeon).", "r²SCAN+SOC single point with band energies (66 atoms, 12 k-points, with a search for the band edges over many further k-points): 61 s on 16 vCPUs (Intel Xeon).", "Together these used 47 vCPU-minutes."]}}